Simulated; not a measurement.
{"formula": "CsPuHBr6", "space_group": "P1", "property": "relaxed structure and formation energy", "method": {"name": "r²SCAN+U (U = 1 eV on Pu)", "program": "dft", "known_error": "On 18 oxides and halides of Np and Pu in our tests, each left out of the fit of its elements' energies, it missed measured formation enthalpies by 0.04 eV per atom on average, but, partly against estimated enthalpies, it put some halides 0.05 to 0.27 too low."}, "notes": ["A learned potential took the relaxation's first steps, and DFT finished it. No distortion of lower symmetry was looked for, except any that an order of spins or orbitals brings, so the crystal may be unstable against one.", "The values with spin–orbit coupling rest on a further run, with no atom moved and the spins started along c. All the others leave it out.", "The hull is built from a list of measured and predicted phases of these elements, in the same method. Most of those were relaxed by a learned potential and then loosely by DFT, which in a few left the potential's cell as it was.", "The energies of the metals with a U, and of O₂, F₂ and Cl₂, each have a shift that is fitted to measured formation enthalpies.", "The density takes Pu's mass number as 244.", "A label such as Br1 counts that element's sites, in the structure's order.", "Our list of phases has no other structure of this formula, so none was compared.", "The moments on plutonium are the spins alone, without the orbital moment, which opposes the spin and is usually as large or larger. The real moments on plutonium, and their order, may be quite different, or they may vanish.", "Plutonium has no stable isotope, so this crystal is radioactive.", "Its gap is called direct or indirect in the zone of the magnetic cell, which is twice as large as the crystal's primitive cell and folds its bands.", "The formation energy isn't corrected for spin–orbit coupling.", "In our tests on NpO₂ and PuO₂, the gap in r²SCAN+U was 0.9 to 1.4 eV too narrow (against the measured gaps in McCleskey et al., J. Appl. Phys. 113, 013515, 2013).", "r²SCAN+U can choose the wrong magnetic order, or give one to a crystal that really has none."], "caution": "Some of these results are doubtful; see the notes after them.", "structure": {"cell": {"a": 6.598, "b": 7.592, "c": 7.862, "alpha": 74.06, "beta": 89.95, "gamma": 68.15}, "sites": [["Cs", "1a", 0, 0, 0], ["Pu", "1a", 0.2245, 0.2638, 0.4136], ["H", "1a", 0.671, 0.5123, 0.4831], ["Br", "1a", 0.018, 0.0073, 0.506], ["Br", "1a", 0.4102, 0.5478, 0.3248], ["Br", "1a", 0.4462, 0.1098, 0.7473], ["Br", "1a", 0.5096, 0.0267, 0.2468], ["Br", "1a", 0.8617, 0.5034, 0.5979], ["Br", "1a", 0.9584, 0.4833, 0.1007]], "relaxed_in": "r²SCAN+U (U = 1 eV on Pu)", "before_relaxation": {"source": "a calculated one from the Alexandria database", "space_group": "P1", "cell": {"a": 6.657, "b": 7.793, "c": 7.86, "alpha": 72.59, "beta": 89.89, "gamma": 71.22}, "sites": [["Cs", "1a", 0, 0, 0], ["Pu", "1a", 0.2208, 0.2745, 0.4057], ["H", "1a", 0.6736, 0.5159, 0.4641], ["Br", "1a", 0.02, 0.0118, 0.4977], ["Br", "1a", 0.4137, 0.5582, 0.3215], ["Br", "1a", 0.4475, 0.1197, 0.7356], ["Br", "1a", 0.4983, 0.0526, 0.2404], ["Br", "1a", 0.8748, 0.5044, 0.5756], ["Br", "1a", 0.9649, 0.4746, 0.09]]}}, "values": {"formation_energy_eV_per_atom": -1.406, "energy_above_hull_meV_per_atom": 45, "band_gap_eV": 1.24, "gap_is_direct": false, "least_direct_gap_eV": 1.26, "density_g_per_cm3": 4.08, "volume_Å3_per_atom": 38.8, "magnetic_order": "antiferromagnetic", "kind_of_order_is_decided_in_this_method": false, "net_moment_μB_per_formula_unit": 0.0, "band_gap_with_spin_orbit_eV": 1.28, "dimensions_of_bonding": 3, "is_polar": true, "nearest_neighbours_Å": {"H–Br": 1.52, "Pu–Br": 2.7, "Cs–Br": 3.73}, "neighbours": {"Cs": "10 Br at 3.73 to 4.03 Å", "Pu": "6 Br at 2.70 to 3.06 Å [PuBr₆ octahedron, uneven bonds, angles 82 to 100°]", "H": "1 Br at 1.52 Å, facing 1 Br at 2.01 Å (Br–H···Br 175°)", "Br1, Br3, Br4 and Br6": "1 Pu at 2.70 to 2.74 Å and 2 Cs at 3.74 to 4.00 Å", "Br2": "1 H at 2.01 Å (bonded to another atom), 1 Pu at 2.79 Å and 1 Cs at 3.73 Å", "Br5": "1 H at 1.52 Å, 1 Pu at 3.06 Å and 1 Cs at 4.03 Å"}, "lowest_mixture_of_other_formulas": [{"formula": "CsPu2Br7", "space_group": "Pnma", "share_of_atoms": 0.37, "formation_energy_eV_per_atom": -2.049, "structure_is_by_analogy": true}, {"formula": "Cs2PuBr6", "space_group": "Fm-3m", "share_of_atoms": 0.333, "formation_energy_eV_per_atom": -1.897, "structure_is_by_analogy": true}, {"formula": "HBr", "space_group": "Cmc2_1", "share_of_atoms": 0.222, "formation_energy_eV_per_atom": -0.272, "structure_is_from": "the Materials Project"}, {"formula": "Br2", "share_of_atoms": 0.074}], "energy_above_that_mixture_meV_per_atom": 45}, "notes_on_the_results": {"notes": ["The lowest orders that were compared lie within 1 meV per magnetic atom of each other, so in this method the crystal would order only below about 10 K, if at all, unless other pairs of spins couple more strongly.", "The formation energy is relative to bcc Cs, Pu's fitted energy, H₂ molecules and solid Br₂.", "The magnetic order is undecided, since the lowest states are too close to rank with confidence.", "Occupations of the f shells' natural orbitals, out of 1 for each spin, with U = 1 eV on Pu: Pu, majority 0.99 × 4, 0.26, 0.21, 0.08 and minority 0.12, 0.11, 0.08, 0.04, 0.03 × 2, 0.00. These 5f orbitals are found without spin–orbit coupling, which would mix them, so the real states are combinations of them.", "The electrons with a U may settle in several states, and this is the lowest that a search found in this cell."]}, "run_times": {"relaxation_and_ground_state": ["The learned potential PET-OMat, first guess at the structure, which DFT may not use (9 atoms): 9 s on 4 vCPUs (AMD EPYC).", "r²SCAN+U single point, 11 runs (spin-polarised): from 59 s (9 atoms, 36 k-points, light settings) to 4.7 min (9 atoms, 36 k-points) on 4 vCPUs (Intel Xeon), summing to 18 min.", "r²SCAN+U single point, 7 runs (18 atoms, 18 k-points, spin-polarised, light settings): 12 to 39 s each on 16 vCPUs, summing to 3.2 min.", "r²SCAN+U search for the lowest filling of the orbitals, 2 runs (spin-polarised, light settings): 77 s (18 atoms, 4 k-points) and 97 s (9 atoms, 8 k-points) on 4 vCPUs (Intel Xeon).", "r²SCAN+U relaxation, 5 runs (spin-polarised): from 71 s (9 atoms, 120 k-points, 2 steps) to 13 min (9 atoms, 36 k-points, 24 steps) on 16 vCPUs, summing to 28 min.", "r²SCAN+U single point with band energies, 3 runs (18 atoms, spin-polarised): from 57 s (12 k-points, bands at 11 k-points) to 6.1 min (72 k-points, bands at 95 k-points) on 16 vCPUs, summing to 8.4 min.", "r²SCAN+U+SOC single point with band energies (18 atoms, 12 k-points, bands at 11 k-points): 3.5 min on 16 vCPUs (Intel Xeon).", "Together these used 13 vCPU-hours."]}}